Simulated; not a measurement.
{"formula": "InRhO3", "space_group": "Pnma", "property": "point defect", "of": {"defect": "In vacancy"}, "method": {"name": "r²SCAN supercell at one k-point, searched from several starting structures in PBEsol, corrected for its size, and set against HSE06's band edges", "program": "VASP 6.6.1, with our DFT code for the band edges and the permittivity, and pydefect 0.10.1 for the correction"}, "notes": ["Charges from +1 to −3 were calculated, in a supercell of 80 atoms whose images lie 10.5 Å apart. There, at one mean-value k-point, away from Γ, VASP relaxed 34 defect structures with PBEsol, and then, with r²SCAN, the best at each charge that the defect held. A relaxation stops, often at its first step in the second functional, once it is predicted to gain under 4 meV more in the first or 8 meV in the second, and that gain is counted. One that runs out of steps may have up to 50 meV left. The size correction (after Kumagai and Oba) uses a static permittivity of 14 to 34 by axis.", "Each charge's spin was chosen at a k-point that splits degenerate levels, and in PBEsol unless another came close there, so a higher one may be the true one.", "The remaining notes are on the crystal's structure and ground state.", "A real form can lie above another if it is made at high pressure or temperature. DFT can also misrank two forms, as r²SCAN puts rutile above anatase, and hcp Co above bcc.", "The gap of an oxide of Zn, Cd, In or tetravalent Sn in r²SCAN is often half the real one."], "caution": "Some of these results are doubtful; see the notes after them.", "structure": {"cell": {"a": 5.435, "b": 7.729, "c": 5.255}, "sites": [["In", "4c", 0.0646, 0.25, 0.4744], ["Rh", "4a", 0, 0, 0], ["O", "4c", 0.431, 0.25, 0.6374], ["O", "8d", 0.1983, 0.5775, 0.695]], "relaxed_in": "r²SCAN", "starting_structure": "a calculated one from the Materials Project"}, "values": {"stable_charges": null, "transition_levels": null, "formation_energy_with_fermi_level_at_valence_band_top_eV": null, "formation_energy_with_fermi_level_in_mid_gap_eV": null}, "ground_state": {"method": "r²SCAN", "program": "our DFT code", "energy_above_hull_meV_per_atom": 47, "magnetic_order": "none"}, "notes_on_the_results": {"notes": ["The band edges are HSE06's, by our DFT code, 2.2 eV apart. Aligned by the mean electrostatic potential, HSE06's valence-band top lies 1.10 eV below r²SCAN's, and its conduction-band bottom 0.19 eV above r²SCAN's, whose gap is 0.91 eV with the supercell's settings. Unless it is said below, a deep level stays put while those edges move, so its depth changes by that edge's shift.", "The defect's levels aren't settled, since the perfect crystal itself gains by the distortion that the defect sets off.", "What follows is what came out all the same, and none of it is settled. Started from the distortion around one of the defect's states, the perfect supercell falls by 1.93 eV in PBEsol, and each state's energy may hold a gain of that kind. As the Fermi level rises through the gap, the defect's charge goes from +1 to 0, then −1, then −3. (+1/0) lies 0.86 eV above the valence-band top and 1.34 eV below the conduction-band bottom. (0/−1) lies 1.24 eV above the valence-band top and 0.95 eV below the conduction-band bottom. (−1/−3) lies 1.95 eV above the valence-band top and 0.25 eV below the conduction-band bottom. It takes more than one electron at once (negative U), and there the charge −2 lies 0.39 eV higher.", "At a charge of −3, its 6 nearest O (at first 2.15 to 2.37 Å away) move by up to 0.4 Å outwards. At a charge of −1, its 6 nearest O (at first 2.15 to 2.37 Å away) move by up to 0.5 Å outwards. At a charge of 0, with one unpaired electron and 71% of the atoms' spin on five Rh and two O, its 6 nearest O (at first 2.15 to 2.37 Å away) move by up to 0.4 Å outwards. At a charge of +1, with two unpaired electrons, its 6 nearest O (at first 2.15 to 2.37 Å away) move by up to 0.4 Å outwards.", "Formation energy, not settled: 0.66 eV with the Fermi level in mid-gap (−0.19 eV at the valence-band top and −0.78 eV at the conduction-band bottom), under the conditions of growth that favour the defect most, with a chemical potential, counted from the element at 0 K, of −2.73 eV for In, in equilibrium with solid In₂O₃ from the Materials Project, solid Rh₂O₃ from the Materials Project and solid RhO₂ from the Materials Project. Under the conditions that favour it least, it costs 0.33 eV more. Where the energy is below zero, the defect would form until it had moved the Fermi level. These energies put the crystal 47 meV per atom above its competing phases of other formulas, so it is taken as level with them, which narrows the chemical potentials' range or fixes them.", "At a charge of −1 the defect can capture a hole from the valence-band top, which frees 1.24 eV. Its luminescence isn't settled, since its levels aren't, so these numbers are only for information. The atoms then move, by 1.5 amu^½ Å in mass-weighted distance, and give 0.21 eV to phonons, so the emission peaks at 1.03 eV. Of that relaxation, 0.10 eV is the correction for the cell's size, mostly for the ions' polarisation beyond it. The motion and its forces are only those within the cell. By the forces that set off that motion, the phonons' mean energy is 39 meV, and so the Huang–Rhys factor is 5.4. That makes the band 0.21 eV wide at half its height in the cold, and 0.27 eV at 300 K. The two states' parabolas cross 1.3 eV up, which is the classical barrier to capture without light. Any error in HSE06's gap passes into these energies.", "At a charge of −1 or above, the vacancy's holes can bond the anions around it in many ways. So further starting structures brought those anions together, or moved one towards the empty site. The most promising new structures, if any, were also relaxed in r²SCAN, and count where it finds them clearly lower. A still lower one isn't ruled out. That near the conduction-band bottom, and at so high a charge, (−1/−3) may not lie in the gap at all, given the error of the correction for the cell's size. (+1/0) lies inside r²SCAN's own valence band, and is in the gap only if it really stays put while that edge moves to HSE06's.", "The remaining notes are on the crystal's structure and ground state.", "Another structure of this formula, one from the Materials Project in space group P2_1/c, lies 30 meV per atom below the crystal."], "on_the_method": {"known_error": "This sort of defect wasn't checked systematically, but donors' levels deeper than 0.1 eV were 0.4 eV from measured ones on average, and anion vacancies' 0.6 eV; formation energies were 0.5 eV off for Schottky and Frenkel pairs, nearly all in halides, and a like calculation of neutral oxygen vacancies was 0.8 eV off."}}, "run_times": {"this_property": ["Our DFT code, r²SCAN single point (20 atoms, 36 k-points): 10 s on 4 vCPUs (AMD EPYC).", "Our DFT code, HSE06 single point with band energies (20 atoms, 64 k-points, bands at 2 k-points): 98 s on 16 vCPUs (AMD EPYC).", "Our DFT code, r²SCAN single point with band energies (20 atoms, 96 k-points, bands at 4 k-points): 13 s on 4 vCPUs (AMD EPYC).", "Our DFT code, r²SCAN DFPT Γ-point phonons, permittivity and Born charges with their ground state (20 atoms, 96 k-points, further k-points of its own for the field's response): 3.1 min on 16 vCPUs (AMD EPYC).", "Our DFT code, r²SCAN DFPT Γ-point phonons with their ground state (20 atoms, 392 k-points): 4.5 min on 16 vCPUs (AMD EPYC).", "pydefect, finite-size charge corrections, 38 runs: 2 to 4 s each on 4 vCPUs, summing to 87 s.", "Its runs, timed or not, include those on the perfect crystal, and any on an element, but not those behind its hull of competing phases."]}}